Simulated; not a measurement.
{"subject": "Diffusion of one Ru adatom on Pt(111)", "series": ["Adatoms on Pt(111), in which the adatom changes", "Ru adatoms on metals' close-packed faces, in which the substrate's metal changes"], "substrate": "The cell has Pt₆₄ and one adatom, in 11.10 × 11.10 Å at 60°, and is 22.3 Å high. It was cut from the fcc crystal (a = 3.926 Å in r²SCAN+rVV10), with close-packed rows along x, and its lowest 32 atoms are held. The clean slab was relaxed in each semilocal method, also from one random shake, which found nothing lower by over 0.02 eV. No other reconstruction was tried, whatever the real face does.", "method": {"r²SCAN+rVV10": "Plane-wave PAW in the DFT code, with a cutoff of 570 eV (the middle of a smooth one), 3 × 3 k-points centred on Γ, Gaussian smearing of 0.15 eV extrapolated to zero, and a dipole correction. Spin is collinear, with a free moment. Each site and saddle is converged to 0.03 eV/Å on DFT's own forces, and each saddle's DFT curvature along its path is negative or nearly zero, unless a doubt says otherwise. Forces had an SCF tolerance of 1e-6 eV an atom, which is looser than the default. Each energy had the default, and the program's search for lower electronic states.", "PBEsol": "Converged in the same way at its own lattice constant (-0.2%), with a cutoff of 420 eV. Its points began at r²SCAN+rVV10's, and it had no search of its own for other sites or paths.", "RPBE": "Converged in the same way at its own lattice constant (+1.7%), with a cutoff of 420 eV. Its points began at r²SCAN+rVV10's, and it had no search of its own for other sites or paths.", "search": "The learned potential PET-MAD-S v1.6.0 and then PET-OMat-S v1.0.0, corrected to this case's 12 r²SCAN+rVV10 points, proposed the structures. From 6 unlike places it found 2 sites and traced 2 paths between sites, and 4 exchanges with one surface atom, of which DFT followed the lowest if it came within about 0.6 eV of the hops. Every energy here is DFT's, but which sites a saddle joins, and the stability of each point in other directions, rest on that corrected potential. An exchange that DFT didn't follow can still end far below the adatom's lowest site.", "left_out": "The energies have no zero-point or thermal part, and no spin–orbit coupling. The cell is neutral, and the surface has no defects but those named."}, "known_errors": ["Against 87 measured barriers on flat faces, mostly of metals, r²SCAN+rVV10's median error is 26% (0.08 eV), more often too high than too low, which misses our mark of 20%. Between cases that share an adatom or a substrate and differ by over 0.1 eV, it has the right order in 169 of 186 pairs, with a mean error of 47% of the mean difference. The measurements have errors too, and those of different laboratories sometimes differ severalfold. On the 67 that all three have, the median errors are 25% in r²SCAN+rVV10, 26% in PBEsol and 19% in RPBE.", "Against 26 measured adsorption energies of metal atoms, nearly all on metals, r²SCAN+rVV10's median error is 26% (0.53 eV; always guessing the measured median gives 15%), and it binds too strongly in 21. That misses our mark of 10%.", "A harder search from other starts, begun on another potential, was made for 24 random cases of this sort. It changed none of 31 barriers by over 0.03 eV, and 2 more had a value in only one of the searches. Rearranged structures are only met by chance, and it met one over 0.1 eV below the usual search's lowest in 1 of those cases. In one its lowest site was 1.6 eV (20%) higher.", "In 15 random cases on flat metals, two more layers with a finer k-mesh and more vacuum changed barriers by a mean of 0.01 eV (2% of their mean size) and at most 0.03 eV, and adsorption energies by a mean of 0.04 eV (1% or less of their mean size) and at most 0.14 eV. In 1 case the larger cell gave no barrier. In one more the two cells' lowest sites were unlike structures, 2.8 eV apart.", "In 11 random cases on flat metals, a wider cell changed barriers by a mean of 0.01 eV (3% of their mean size) and at most 0.07 eV, and adsorption energies by a mean of 0.04 eV (1% of their mean size) and at most 0.11 eV. In one more the two cells' lowest sites were unlike structures, 1.1 eV apart."], "meanings": "An adsorption energy is from the clean slab and the free atom, and is negative where the atom binds. A barrier for hopping is the highest saddle on the lowest route that was found from the adatom's lowest site to a copy of it, less that site's energy. A structure counts as rearranged, and not as a site, if an atom of the slab has left its place, or if the adatom lies over 2 Å below where it would touch the slab from above (by covalent radii).", "doubts": ["Some of these results are doubtful; see the notes after them."], "energies_eV": {"barrier for hopping, in the easiest direction": {"r²SCAN+rVV10": 0.251, "PBEsol": 0.269, "RPBE": 0.246}, "adsorption energy": {"r²SCAN+rVV10": -4.816, "PBEsol": -5.271, "RPBE": -4.066}}, "agreement_between_methods": ["The barrier for hopping spans 0.023 eV among these 3 methods, or 9% of their mean size.", "The adsorption energy spans 1.205 eV among these 3 methods, or 26% of their mean size.", "They agree on the sign of each energy that more than one of them gives."], "rates_per_second": {"about": "At 25, 100, 250 and 400 °C, for crossing one copy of that saddle from the site that its barrier counts from, by transition-state theory with no tunnelling or recrossing. Every method takes r²SCAN+rVV10's prefactors, which treat the adatom alone, on a held slab, as a quantum harmonic oscillator. The prefactors haven't been checked against measurements, and an error of 0.1 eV in a barrier changes a rate 49-fold at 25 °C and 5.6-fold at 400 °C.", "hopping, in the easiest direction": {"prefactor": "2.9e12, 2.9e12, 2.9e12, 2.9e12 (from vibrations of 3.6, 3.6 and 5.5 THz at the site, and 4.5 and 5.7 THz across the saddle)", "r²SCAN+rVV10": "1.6e8, 1.2e9, 1.1e10, 3.8e10", "PBEsol": "8.2e7, 6.7e8, 7.3e9, 2.8e10", "RPBE": "2.0e8, 1.4e9, 1.2e10, 4.1e10", "fastest_over_slowest": "2.4, 2, 1.7, 1.5"}}, "routes_in_r²SCAN+rVV10": {"barrier for hopping, in the easiest direction": "Routes of this height span the whole plane. On the corrected potential one of them has 2 moves, of 1.6 and 1.6 Å, and advances by (1.4, 2.4) Å."}, "sites_and_saddles_in_r²SCAN+rVV10": {"lowest site": {"place": "an fcc hollow (above no atom of the second layer)", "nearest_neighbours_A": "3 Pt at 2.46", "height_over_the_clean_slab's_outermost_atom_A": 1.77, "most_displaced_atom_of_the_slab": "Pt, by 0.17 Å", "adatom's_Bader_charge_e": 0.53, "adatom's_Hirshfeld_moment_muB": 2.71, "cell's_moment_muB": 7.38, "change_in_the_work_function_eV": -0.79, "atoms_around_the_adatom_A": "Ru 0.00 0.00 0.00; Pt -1.53 -0.88 -1.72; Pt 1.53 -0.88 -1.72; Pt 0.00 1.76 -1.72; Pt 0.00 -3.22 -1.77; Pt 2.79 1.61 -1.77; Pt -2.79 1.61 -1.77"}, "saddle of the hop": {"energy_over_the_lowest_site_eV": 0.251, "place": "a bridge", "nearest_neighbours_A": "2 Pt at 2.42, 1 Pt at 2.81", "height_over_the_clean_slab's_outermost_atom_A": 1.8, "most_displaced_atom_of_the_slab": "Pt, by 0.21 Å", "adatom's_Bader_charge_e": 0.54, "adatom's_Hirshfeld_moment_muB": 2.87, "cell's_moment_muB": 6.86, "change_in_the_work_function_eV": -0.79, "adatom's_rough_share_of_the_motion_along_the_path": 0.91, "atoms_around_the_adatom_A": "Ru 0.00 0.00 0.00; Pt -1.59 0.09 -1.83; Pt 1.59 0.09 -1.83; Pt 0.00 -2.26 -1.67; Pt 0.00 2.43 -1.69; Pt 2.81 -2.35 -1.79; Pt -2.81 -2.35 -1.80; Pt 0.00 -0.70 -4.03; Pt 2.81 2.53 -1.80; Pt -2.81 2.53 -1.80"}, "other site 1": {"energy_over_the_lowest_site_eV": 0.118, "place": "an hcp hollow (above an atom of the second layer)", "nearest_neighbours_A": "3 Pt at 2.48", "height_over_the_clean_slab's_outermost_atom_A": 1.83, "most_displaced_atom_of_the_slab": "Pt, by 0.13 Å", "adatom's_Bader_charge_e": 0.55, "adatom's_Hirshfeld_moment_muB": 2.94, "cell's_moment_muB": 8.41, "change_in_the_work_function_eV": -0.82, "atoms_around_the_adatom_A": "Ru 0.00 0.00 0.00; Pt 1.49 0.86 -1.79; Pt -1.50 0.86 -1.79; Pt 0.00 -1.73 -1.78; Pt 0.00 3.22 -1.82; Pt 2.79 -1.61 -1.82; Pt -2.79 -1.61 -1.82; Pt 0.00 0.00 -4.05"}}, "clean_surface": {"work_function_eV": {"r²SCAN+rVV10": 5.83, "PBEsol": 5.81, "RPBE": 5.55}, "top_layer's_d_band_centre_from_the_Fermi_level_eV": {"r²SCAN+rVV10": {"Pt": -2.36}}}, "free_atom": {"moment_muB": {"r²SCAN+rVV10": 4.0, "PBEsol": 4.0, "RPBE": 4.0}}, "notes_on_the_results": {"doubts": ["For the clean slab, the program warned in r²SCAN+rVV10 that it couldn't rule out a lower magnetic state."]}, "run_times": ["r²SCAN+rVV10 relaxation of a bulk metal in the DFT code (1 atoms): 10 s on 8 vCPUs (AMD EPYC).", "r²SCAN+rVV10 relaxation of a clean slab (64 atoms): 1,161 s on 16 vCPUs (AMD EPYC).", "search for sites and paths on the learned potential PET-MAD-S v1.6.0 (65 atoms): 241 s on 8 vCPUs (AMD EPYC).", "r²SCAN+rVV10 single points that steer the search in the DFT code, 3 runs (65 atoms): 334 to 625 s each on 16 vCPUs (AMD EPYC).", "search for sites and paths on the learned potential PET-OMat-S v1.0.0, corrected to the DFT points so far, 2 runs (65 atoms): 172 to 226 s each on 8 vCPUs (AMD EPYC).", "r²SCAN+rVV10 points that settle a minimum, and its search for lower states, in the DFT code, 2 runs (65 atoms): 830 to 1,133 s each on 16 vCPUs (AMD EPYC).", "r²SCAN+rVV10 points that settle a saddle, and its search for lower states, in the DFT code (65 atoms): 1,365 s on 16 vCPUs (AMD EPYC).", "r²SCAN+rVV10 single point of a clean slab, with the search for lower states, in the DFT code (64 atoms): 1,027 s on 16 vCPUs (AMD EPYC).", "r²SCAN+rVV10 states of a free atom in the DFT code (1 atoms): 60 s on 8 vCPUs (AMD EPYC).", "r²SCAN+rVV10 single points for the adatom's vibrations in the DFT code, 2 runs (65 atoms): 1,211 to 1,278 s each on 16 vCPUs (AMD EPYC).", "PBEsol relaxation of a bulk metal in the DFT code (1 atoms): 7 s on 8 vCPUs (AMD EPYC).", "PBEsol relaxation of a clean slab, 2 runs (64 atoms): 21 to 217 s each on 16 vCPUs (AMD EPYC).", "PBEsol single point of a clean slab, with the search for lower states, in the DFT code (64 atoms): 193 s on 16 vCPUs (AMD EPYC).", "PBEsol states of a free atom in the DFT code (1 atoms): 14 s on 8 vCPUs (AMD EPYC).", "PBEsol points that settle a minimum, and its search for lower states, in the DFT code, 2 runs (65 atoms): 292 to 414 s each on 16 vCPUs (AMD EPYC).", "PBEsol points that settle a saddle, and its search for lower states, in the DFT code (65 atoms): 458 s on 16 vCPUs (AMD EPYC).", "RPBE relaxation of a bulk metal in the DFT code (1 atoms): 8 s on 8 vCPUs (AMD EPYC).", "RPBE relaxation of a clean slab, 2 runs (64 atoms): 15 to 217 s each on 16 vCPUs (AMD EPYC).", "RPBE single point of a clean slab, with the search for lower states, in the DFT code (64 atoms): 237 s on 16 vCPUs (AMD EPYC).", "RPBE states of a free atom in the DFT code (1 atoms): 16 s on 8 vCPUs (AMD EPYC).", "RPBE points that settle a minimum, and its search for lower states, in the DFT code, 2 runs (65 atoms): 383 to 629 s each on 16 vCPUs (AMD EPYC).", "RPBE points that settle a saddle, and its search for lower states, in the DFT code (65 atoms): 463 s on 16 vCPUs (AMD EPYC)."]}